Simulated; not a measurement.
{"formula": "Sc5Sb", "space_group": "P-62m", "property": "relaxed structure and formation energy", "method": {"name": "r²SCAN", "program": "dft", "known_error": "On alloys and other crystals with few anions or none in our tests, it missed measured formation enthalpies by 0.05 eV per atom and volumes by 1.5% on average. Its competing phases and elements may have used any of our builds. Put on one zero, their energies agreed within 0.13 meV per atom in nine of ten, but about one magnetic run in fifty ended in another state."}, "notes": ["A learned potential took the relaxation's first steps, and DFT finished it. No distortion of lower symmetry was looked for, except any that an order of spins or orbitals brings, so the crystal may be unstable against one.", "The values with spin–orbit coupling rest on a further run, with no atom moved and the spins started along c. All the others leave it out.", "The hull is built from a list of measured and predicted phases of these elements, in the same method. Most of those were relaxed by a learned potential and then loosely by DFT, which in a few left the potential's cell as it was.", "In our tests the cohesive energies of 22 transition metals missed by 0.4 eV per atom on average, and a compound carries its elements' errors in proportion.", "The states at the Fermi level are averaged over about 0.1 eV.", "A label such as Sc1 counts that element's sites, in the structure's order.", "The formation energy is relative to hcp Sc (ferromagnetic in r²SCAN, unlike the real metal; the moments lower that metal by about 40 meV per Sc atom) and rhombohedral Sb.", "Our list of phases has no other structure of this formula, so none was compared."], "caution": "Some of these results are doubtful; see the notes after them.", "structure": {"cell": {"a": 5.599, "c": 5.16}, "sites": [["Sc", "2c", "1/3", "2/3", 0], ["Sc", "3g", 0.3147, 0, 0.5], ["Sb", "1a", 0, 0, 0]], "relaxed_in": "r²SCAN", "before_relaxation": {"source": "a calculated one from the Alexandria database", "space_group": "P-62m", "cell": {"a": 5.637, "c": 5.079}, "sites": [["Sc", "2c", "1/3", "2/3", 0], ["Sc", "3g", 0.3178, 0, 0.5], ["Sb", "1a", 0, 0, 0]]}}, "values": {"formation_energy_eV_per_atom": -0.331, "energy_above_hull_meV_per_atom": 119, "cohesive_energy_eV_per_atom": 4.11, "band_gap_eV": 0.0, "states_at_fermi_level_per_eV_per_atom": 0.77, "unenhanced_sommerfeld_coefficient_mJ_per_K2_per_mol_of_atoms": 1.82, "density_g_per_cm3": 4.11, "volume_Å3_per_atom": 23.34, "magnetic_order": "ferrimagnetic", "kind_of_order_is_decided_in_this_method": false, "net_moment_μB_per_formula_unit": 1.03, "formation_energy_with_spin_orbit_eV_per_atom": -0.33, "band_gap_with_spin_orbit_eV": 0.0, "states_at_fermi_level_with_spin_orbit_per_eV_per_atom": 0.77, "dimensions_of_bonding": 3, "is_polar": false, "nearest_neighbours_Å": {"Sc–Sc": 3.05, "Sc–Sb": 3.12}, "neighbours": {"Sc1": "9 Sc (6 at 3.22 and 3 at 3.23 Å) and 3 Sb at 3.23 Å [anticuboctahedron]", "Sc2": "10 Sc (2 at 3.05, 4 at 3.22 and 4 at 3.33 Å) and 2 Sb at 3.12 Å [anticuboctahedron]", "Sb": "12 Sc (6 at 3.12 and 6 at 3.23 Å) [anticuboctahedron]"}, "lowest_mixture_of_other_formulas": [{"formula": "Sc2Sb", "space_group": "P4/nmm", "share_of_atoms": 0.5, "formation_energy_eV_per_atom": -0.899, "structure_is_from": "the Materials Project"}, {"formula": "Sc", "share_of_atoms": 0.5}], "energy_above_that_mixture_meV_per_atom": 119}, "notes_on_the_results": {"notes": ["The magnetic order is undecided, since the lowest states are too close to rank with confidence. DFT often gives a metal weak moments that the real one lacks, so this one's may not be real.", "In its magnetic order, a distortion shifts atoms by up to 0.02 Å, which is averaged out in the structure that is given."]}, "run_times": {"relaxation_and_ground_state": ["The learned potential PET-MAD, first guess at the structure, which DFT may not use (6 atoms): 21 s on 4 vCPUs (AMD EPYC).", "r²SCAN single point, 7 runs: from 12 s (6 atoms, 392 k-points, light settings) to 67 s (6 atoms, 972 k-points, spin-polarised) on 4 vCPUs (Intel Xeon), summing to 4.6 min.", "r²SCAN single point, 6 runs (spin-polarised): from 41 s (12 atoms, 192 k-points, light settings) to 2.3 min (24 atoms, 243 k-points) on 16 vCPUs (Intel Xeon), summing to 6.5 min.", "r²SCAN relaxation, 2 runs (spin-polarised): 24 s (6 atoms, 392 k-points, 6 steps) and 4.8 min (24 atoms, 243 k-points, 5 steps) on 16 vCPUs (Intel Xeon).", "r²SCAN single point, 2 runs (spin-polarised, light settings): 99 s (6 atoms, 392 k-points) and 99 s (12 atoms, 196 k-points) on 4 vCPUs (Intel Xeon).", "r²SCAN single point (12 atoms, 192 k-points, spin-polarised, light settings): 47 s on 16 vCPUs (Intel Xeon).", "r²SCAN single point with band energies (24 atoms, 243 k-points, bands at 57 k-points, spin-polarised): 3.7 min on 16 vCPUs (Intel Xeon).", "r²SCAN single point with density of states (24 atoms, 54 k-points, 432-point k-mesh for the density of states, spin-polarised): 86 s on 16 vCPUs (Intel Xeon).", "r²SCAN+SOC single point with density of states (24 atoms, 54 k-points, 432-point k-mesh for the density of states): 7.2 min on 16 vCPUs (Intel Xeon).", "Together these used 7.2 vCPU-hours."]}}